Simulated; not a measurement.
{"formula": "HfN", "space_group": "Fm-3m", "property": "the elastic constants, and the bulk, shear and Young's moduli, in a hybrid", "method": {"name": "small strains in a hybrid, starting from the crystal as relaxed in r²SCAN0", "program": "dft", "run_in": "r²SCAN0", "as_run": ["The DFT code strained the relaxed crystal in r²SCAN0. Its stresses are corrected for a coarse k-mesh by runs of r²SCAN. r²SCAN has next to no gap there, so that correction is rough. With unscreened exchange a metal's shear constants may be further off."], "in_general": "The crystal is strained slightly along each independent direction, in the hybrid that relaxed it and its own magnetic order. Each cell's atoms are relaxed on a coarse k-mesh, and r²SCAN's change of stress on a fine one corrects for that, except in a magnetic or correlated insulator, or where a strain nearly closes r²SCAN's gap. The moduli are Hill's means at 0 K. The DFT code relaxes the crystal and each strained cell's atoms, and gives the stresses. Our own scripts combine them and fit the constants."}, "caution": "Some of these results are doubtful; see the notes after them.", "values": {"bulk_modulus_in_GPa": 299, "shear_modulus_in_GPa": 175, "Young's_modulus_in_GPa": 440}, "structure": {"cell": {"a": 4.512}, "sites": [["Hf", "4a", 0, 0, 0], ["N", "4b", 0.5, 0.5, 0.5]], "relaxed_in": "r²SCAN0", "starting_structure": "a measured one from the Crystallography Open Database"}, "notes_on_the_results": {"notes": ["The DFT code strained the relaxed crystal in r²SCAN0. Its stresses are corrected for a coarse k-mesh by runs of r²SCAN. r²SCAN has next to no gap there, so that correction is rough. With unscreened exchange a metal's shear constants may be further off.", "Elastic constants in GPa (atoms relaxed under strains of about 2%): C₁₁ = 640, C₁₂ = 129, C₄₄ = 136.", "A polycrystal, by Hill's mean: bulk modulus 299 GPa, shear modulus 175 GPa, Young's modulus 440 GPa, Poisson's ratio 0.25.", "With 2,744 k-points on the coarse mesh in place of 1,728, the bulk and shear moduli are 299 and 170 GPa, and single strains' stiffnesses move by up to 6%.", "Held at the hybrid's lattice and not its own, and with its atoms relaxed, r²SCAN gives a bulk modulus of 295 GPa and a shear modulus of 169 GPa."], "on_the_method": {"caveats": ["With 2,744 k-points on the coarse mesh in place of 1,728, the bulk and shear moduli are 299 and 170 GPa, and single strains' stiffnesses move by up to 6%."]}}, "run_times": {"this_calculation": ["r²SCAN relaxation in a fixed cell for the elastic constants (2 atoms, 26×26×26 k-mesh, 1 step): 5 s on 4 vCPUs (AMD EPYC).", "r²SCAN relaxation in a fixed cell for the elastic constants, 2 runs (2 atoms, 26×26×26 k-mesh, 1 step): 8 to 12 s each on 16 vCPUs.", "r²SCAN0 relaxation in a fixed cell for the elastic constants, 2 runs (2 atoms, 12×12×12 k-mesh, 1 step): 2.0 to 2.7 min each on 16 vCPUs (AMD EPYC).", "r²SCAN single point for the elastic constants, 6 runs (2 atoms): from 3 s (12×12×12 k-mesh) to 17 s (26×26×26 k-mesh) on 4 vCPUs (AMD EPYC), summing to 44 s.", "r²SCAN0 single point for the elastic constants, 2 runs (2 atoms, 14×14×14 k-mesh): 1.8 to 2.2 min each on 16 vCPUs (AMD EPYC).", "Together these used 2.5 vCPU-hours."]}}